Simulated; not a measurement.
{"material": "amorphous Hf₅₇Ta₄₃ oxide", "family": "amorphous high-κ oxides", "design": {"base": "Hf", "second": "Ta", "second_percent": 43, "third": null, "third_percent": 0, "fourth": null, "fourth_percent": 0, "nitrogen": 0}, "nominal_atomic_percent": {"Hf": 17.73, "O": 68.9, "Ta": 13.37}, "method": "One cell of this glass, which learned potentials quenched from the melt and DFT then relaxed. One cell's values scatter about the glass's. Springs kept the hot anions from pairing. So fast a quench leaves more disorder than a real glass has, and the composition may really crystallise or unmix. VASP then calculated the cells in r²SCAN+rVV10 at one k-point, without spin. A cell counts as relaxed if no force is over 0.15 eV/Å. A learned potential proposes how the ions follow a strain or a field, and directions in which it slides are pinned. That can leave one cell's modulus a fifth too high. The moduli are Voigt's averages, an upper bound. Neighbours are counted within 1.32 times the cation's usual distance to its three nearest anions, and their means are over the cations. The mean bond length averages each kind of bond's median. The formation energy is from the elements' crystals and molecules, whose runs had their own cutoff and k-meshes, with no correction. The electrons' responses are plain r²SCAN's. The spectrum is of independent electrons on a finer mesh, with the empty bands raised by HSE06's shift. Tauc's line is fitted where α is 30,000 to 200,000 per cm, and no gap is given where it ends well below the cells' lowest transitions. The index is at 633 nm, from ε∞ in a finite field, with that spectrum's dispersion.", "check_against_measurements": {"summary": "Against measurements on dense films and bulk glasses of oxides and oxynitrides, this method's mean error, and its root-mean-square error in a change, were: density 1% low and 5% (45 cases); Young's modulus 18% low and 21% (29 cases); index 1% high and 3% (34 cases); dielectric constant κ 3% low and 37% (76 cases); Tauc gap 13% low and 23% (31 cases, and 1 with no value). Over amorphous materials of all sorts, they were 1% high and 2% for 50 bond lengths, and 1% high and 13% for 53 coordination numbers. No formation energy or thermal conductivity was compared.", "properties": {"density": {"bar": "met", "least_change_taken_as_resolved": "12%"}, "Young's modulus": {"bar": "missed, with an error in a change of 21% (23% among films), against a bar of 11% and 64% for predicting no change", "least_change_taken_as_resolved": "26%"}, "refractive index": {"bar": "missed, with an error in a change of 4.1% among films, against a bar of 3.5% and 19% for predicting no change", "least_change_taken_as_resolved": "7%"}, "dielectric constant κ": {"bar": "missed, with an error in a change of 37% (45% among films), against a bar of 15% and 90% for predicting no change", "least_change_taken_as_resolved": "57%"}, "Tauc gap": {"bar": "missed, with an error in a change of 23%, against a bar of 9% and 39% for predicting no change", "least_change_taken_as_resolved": "26%"}, "mean bond length": {"bar": "missed, with an error in a change of 2.7% among films, against a bar of 2% and 22% for predicting no change", "least_change_taken_as_resolved": "4%"}, "mean coordination number": {"bar": "missed, with an error in a change of 13% (15% among films), against a bar of 10% and 69% for predicting no change", "least_change_taken_as_resolved": "17%"}}}, "atoms_in_the_cell": {"Hf": 18, "O": 71, "Ta": 14}, "density_g_per_cm3": 8.55, "youngs_modulus_gpa": 127.982, "mean_coordination": 6.0, "mean_bond_length_angstrom": 2.04, "formation_energy_ev_per_atom": -3.383, "static_dielectric_constant": 17.6, "refractive_index": 2.093, "tauc_gap_ev": 5.016, "bulk_modulus_gpa": 97.511, "shear_modulus_gpa": 49.944, "electronic_dielectric_constant": 4.23, "hse06_gap_between_levels_at_gamma_ev": 4.975, "failures": [], "structure_from_the_learned_potential": {"cubic_cell_side_angstrom": 11.063, "positions_angstrom": {"Hf": [[0.64, 8.925, 5.099], [8.125, 8.484, 0.041], [9.727, 3.221, 3.827], [5.686, 8.756, 2.212], [0.597, 0.327, 2.759], [6.822, 5.111, 2.957], [4.618, 1.709, 9.964], [3.186, 8.243, 7.632], [5.66, 9.468, 9.273], [7.467, 2.621, 1.099], [7.529, 4.668, 6.3], [6.707, 8.547, 6.139], [9.81, 6.389, 5.293], [0.121, 9.215, 8.994], [5.84, 6.125, 0.007], [8.474, 0.828, 9.931], [9.679, 0.184, 6.387], [0.208, 3.138, 6.671]], "O": [[10.068, 10.026, 2.149], [6.588, 1.979, 10.401], [5.013, 10.421, 3.203], [2.025, 1.101, 3.914], [5.435, 0.317, 8.541], [1.782, 11.046, 1.133], [6.092, 6.791, 2.106], [8.291, 9.847, 5.775], [8.033, 0.783, 7.692], [7.442, 10.163, 10.105], [10.495, 10.645, 4.567], [7.006, 2.782, 6.083], [3.89, 3.226, 0.031], [5.303, 5.36, 9.297], [7.564, 9.448, 1.814], [2.7, 4.89, 9.059], [7.986, 5.623, 4.456], [5.01, 2.776, 8.077], [3.723, 8.865, 1.417], [1.682, 10.507, 9.381], [5.264, 7.435, 5.157], [1.026, 5.026, 6.889], [8.68, 1.136, 0.759], [5.043, 9.017, 7.323], [5.962, 0.182, 5.787], [0.964, 8.729, 0.054], [3.803, 6.079, 0.419], [7.869, 3.295, 3.12], [5.976, 8.298, 0.047], [7.779, 0.423, 3.769], [10.806, 9.636, 7.036], [10.665, 2.011, 2.686], [9.544, 7.637, 1.231], [3.541, 6.403, 7.062], [2.941, 6.167, 4.019], [5.299, 4.698, 4.026], [0.392, 3.474, 8.667], [5.674, 5.257, 6.693], [4.55, 1.999, 4.576], [0.914, 4.995, 10.706], [2.662, 1.783, 9.258], [3.549, 4.112, 6.032], [7.895, 5.047, 8.18], [3.721, 8.77, 9.571], [10.286, 10.963, 9.679], [9.518, 8.278, 9.573], [1.408, 7.514, 8.634], [9.708, 8.178, 4.238], [0.698, 6.889, 4.923], [8.033, 6.964, 6.446], [0.943, 6.752, 2.108], [4.354, 10.967, 10.838], [9.048, 2.757, 9.519], [7.122, 8.218, 8.324], [1.177, 9.243, 3.195], [2.107, 4.364, 2.058], [9.202, 3.948, 0.939], [10.947, 1.274, 7.662], [10.407, 5.147, 3.579], [2.278, 9.117, 6.166], [9.976, 1.992, 5.442], [10.04, 5.53, 9.46], [1.211, 3.704, 4.569], [7.714, 6.618, 10.349], [1.999, 2.032, 6.522], [0.336, 2.244, 10.89], [6.507, 4.51, 0.997], [5.946, 1.763, 2.124], [6.974, 8.735, 4.015], [9.622, 4.369, 5.967], [10.268, 6.765, 7.389]], "Ta": [[2.848, 9.838, 0.134], [8.573, 6.771, 8.458], [10.228, 3.797, 10.494], [0.89, 1.307, 9.34], [4.27, 4.598, 7.952], [2.708, 4.634, 0.258], [4.33, 5.838, 5.216], [0.773, 5.64, 8.588], [2.739, 2.501, 4.951], [0.104, 8.393, 1.685], [6.317, 1.36, 7.122], [1.278, 5.459, 3.424], [8.596, 9.75, 3.622], [5.852, 0.867, 3.739]]}}, "structure_relaxed_by_dft": {"cubic_cell_side_angstrom": 11.015, "positions_angstrom": {"Hf": [[0.666, 8.902, 5.078], [8.096, 8.47, 0.026], [9.669, 3.215, 3.809], [5.668, 8.724, 2.206], [0.671, 0.357, 2.732], [6.762, 5.07, 2.945], [4.573, 1.706, 9.884], [3.146, 8.21, 7.605], [5.603, 9.442, 9.248], [7.381, 2.581, 1.124], [7.503, 4.606, 6.269], [6.659, 8.615, 6.088], [9.746, 6.38, 5.262], [0.12, 9.201, 8.958], [5.816, 6.108, 0.015], [8.388, 0.861, 9.839], [9.634, 0.193, 6.347], [0.205, 3.128, 6.628]], "O": [[10.06, 10.025, 2.107], [6.532, 1.968, 10.358], [5.0, 10.368, 3.223], [2.19, 1.179, 3.767], [5.366, 0.322, 8.444], [1.785, 0.034, 1.065], [6.074, 6.761, 2.099], [8.369, 9.751, 5.696], [7.923, 0.765, 7.608], [7.391, 10.136, 10.038], [10.523, 10.634, 4.537], [7.019, 2.706, 6.014], [3.878, 3.207, 0.04], [5.283, 5.38, 9.242], [7.54, 9.449, 1.79], [2.677, 4.896, 9.05], [7.932, 5.576, 4.436], [4.966, 2.777, 8.019], [3.703, 8.835, 1.433], [1.68, 10.475, 9.324], [5.255, 7.426, 5.123], [1.026, 4.996, 6.871], [8.6, 1.118, 0.735], [4.988, 8.956, 7.324], [6.069, 10.863, 5.777], [0.972, 8.689, 0.056], [3.781, 6.059, 0.426], [7.806, 3.251, 3.119], [5.945, 8.28, 0.058], [7.763, 0.436, 3.754], [10.791, 9.608, 6.997], [10.649, 2.012, 2.691], [9.492, 7.617, 1.229], [3.53, 6.373, 7.023], [2.927, 6.192, 4.007], [5.217, 4.623, 3.982], [0.382, 3.45, 8.647], [5.644, 5.193, 6.633], [4.671, 1.789, 5.041], [0.879, 5.001, 10.684], [2.629, 1.799, 9.202], [3.503, 4.097, 5.996], [7.847, 5.027, 8.134], [3.674, 8.698, 9.553], [10.228, 10.941, 9.653], [9.474, 8.257, 9.515], [1.379, 7.498, 8.59], [9.733, 8.144, 4.119], [0.695, 6.855, 4.928], [7.99, 6.963, 6.391], [0.942, 6.709, 2.115], [4.365, 10.893, 10.74], [8.996, 2.778, 9.459], [7.089, 8.222, 8.268], [1.219, 9.235, 3.169], [2.118, 4.333, 2.082], [9.115, 3.917, 0.967], [10.854, 1.289, 7.642], [10.353, 5.132, 3.566], [2.314, 9.102, 6.104], [9.921, 1.985, 5.412], [9.97, 5.524, 9.418], [1.225, 3.67, 4.596], [7.669, 6.607, 10.295], [1.955, 1.918, 6.473], [0.344, 2.277, 10.891], [6.458, 4.475, 0.984], [5.819, 1.813, 2.225], [6.986, 8.68, 3.973], [9.59, 4.35, 5.932], [10.216, 6.738, 7.343]], "Ta": [[2.833, 9.777, 0.116], [8.511, 6.77, 8.394], [10.159, 3.807, 10.476], [0.846, 1.333, 9.325], [4.244, 4.595, 7.925], [2.685, 4.612, 0.267], [4.32, 5.832, 5.184], [0.751, 5.624, 8.569], [2.805, 2.467, 5.001], [0.113, 8.35, 1.7], [6.182, 1.278, 6.957], [1.275, 5.416, 3.45], [8.607, 9.702, 3.564], [5.864, 0.835, 3.792]]}}, "run_times": ["melt and quench on the learned potential PET-MAD-S 1.6, 6 runs (96 to 103 atoms): 4,277 to 9,391 s each on 4 vCPUs (AMD EPYC, Intel Xeon).", "r²SCAN+rVV10 relaxation in VASP, 6 runs (96 to 103 atoms): 281 to 1,161 s each on 16 vCPUs (AMD EPYC, Intel Xeon).", "r²SCAN response to a field in VASP, 4 runs (96 to 103 atoms): 1,291 to 2,095 s each on 16 vCPUs (AMD EPYC, Intel Xeon).", "r²SCAN+rVV10 force constants in VASP, 4 runs (96 to 103 atoms): 570 to 940 s each on 16 vCPUs (AMD EPYC, Intel Xeon).", "r²SCAN+rVV10 elastic constants in VASP, 6 runs (96 to 103 atoms): 937 to 2,119 s each on 16 vCPUs (AMD EPYC, Intel Xeon).", "HSE06 levels in VASP, 4 runs (96 to 103 atoms): 231 to 431 s each on 16 vCPUs (AMD EPYC, Intel Xeon).", "r²SCAN optical spectrum in VASP, 4 runs (96 to 103 atoms): 669 to 1,282 s each on 16 vCPUs (AMD EPYC, Intel Xeon)."]}